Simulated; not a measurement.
{"property": "adsorption energy", "adsorbate": "Cl", "adsorbate_name": "chlorine atom", "adsorbate_formula": "Cl", "surface": "bare cubic TaN(100), distorted", "series": ["Adsorption of single atoms on bare cubic TaN(100), distorted, changing the element", "Adsorption of Cl on the bare (100) faces of cubic nitrides and carbides, changing the compound"], "definition": "The energy of the slab with one adsorbate, less those of the relaxed clean slab and the free adsorbate, so that a negative one means binding. It has no zero-point, thermal or spin–orbit term.", "method": "Plane-wave PAW DFT, with a dipole correction and Gaussian smearing of 0.2 eV, extrapolated to none. r²SCAN+rVV10 relaxed the slabs at a cutoff of 570 eV with a Γ-centred 3×3 mesh. rev-vdW-DF2, vdW-DF2 and RPBE each relaxed the lowest structure and its references again, with no search of its own (so a looser form may be lower in it) and with the slab scaled to its own lattice, at 510 eV (570 for vdW-DF2). The free adsorbate is in a box, at Γ with 0.01 eV of smearing. The DFT code's cutoffs are the middle of a smooth edge, and its single points have its search for lower electronic states. The slab's runs have no spin, and that with the adsorbate was tested for a magnetic state.", "slab": "The slab was cut from the bulk crystal, with 3 atomic layers. The lowest is held at the bulk's places. The best arrangements from annealing with the learned potential PET-MAD-S were at most 0.01 eV lower in DFT. Its cell has 48 Ta and 48 N, and one adsorbate on one side, which is 0.65 per nm².", "search": "The learned potential PET-MAD with D3 and another learned potential proposed poses from 128 starts and 24 further moves. DFT took a few steps in 2 trials, and went on to relax 2. The search didn't look for reactions with the surface or for sites beneath it, which may lie lower. Starts were put in contact, so a barrier may lie between the gas and a structure here.", "known_errors": "Against 5 measured energies of small molecules on RuO₂, IrO₂ and TiN, r²SCAN+rVV10 failed our check. It missed them by 0.47 eV on average (41% of their mean), mostly binding too strongly. The other methods' errors in the energies were 31% in rev-vdW-DF2, 17% in vdW-DF2 and 36% in RPBE. None of those adsorbates had Cl. Against the RPA on its own structures, on Cu, Ru, Mo and TiN, r²SCAN+rVV10 bound molecules more strongly by 0.42 eV on average (44%, in 38 cases), and atoms and radicals by 0.45 eV (12%, in 17). rev-vdW-DF2 did so by 21% and 13%. In 70 random cases, two searches that were at least as thorough as this one differed by over 0.05 eV in five (by up to 1.2 eV, or about 50%), and in a sixth only one of them found a minimum with the molecule whole. So a lower structure is missed in a few per cent or more. In 25 cases, 1.3 to 2 times the area moved the energy by 0.02 eV on average (1%), and 0.19 at most. On ten metallic faces two more held layers moved CO's and O's energies by 0.06 eV on average (2%), and by 0.13 at most. ", "notes": ["Real cubic TaN has vacancies. This perfect, thin slab distorts, which lifts one top N in four and lowers the energy by about 0.17 eV for each top Ta. That pattern is this cell's, not a measured one, and an adsorbate can change it.", "The energies here count from a higher, metastable form."], "adsorption_energy_eV": {"r²SCAN+rVV10": -4.56, "rev-vdW-DF2": -4.36, "vdW-DF2": -4.06, "RPBE": -3.96}, "the_same_from_half_of_Cl2_eV": {"r²SCAN+rVV10": -3.26, "rev-vdW-DF2": -2.94, "vdW-DF2": -2.92, "RPBE": -2.66}, "in_r²SCAN+rVV10": {"geometry": {"about": "A bond here is a distance within 0.4 Å of the sum of two covalent radii, or 0.3 Å with H.", "binding": "It is bonded to 1 Ta of the surface.", "bonds_to_the_surface": {"adsorbate Cl to surface Ta (which had 5 N among its neighbours)": {"ang": [2.4], "bond_index_ICOBI": [0.72]}}, "height_of_its_lowest_Cl_over_the_outermost_N_ang": 1.93, "largest_move_in_the_slab_but_for_H_ang": {"N": 0.28}, "shortest_distance_to_its_periodic_images_ang": 12.41}, "parts_of_the_energy_eV": {"straining_the_slab": 0.31, "joining_the_two_in_those_shapes": -4.87}, "rVV10's_term_within_the_whole_eV": -0.14, "bader_charges_e": {"net_on_the_adsorbate's_atoms": -0.68, "at_its_closest_bonds_before_and_after": {"surface Ta (which had 5 N among its neighbours)": [1.82, 2.04]}}, "work_function_clean_and_covered_eV": [3.35, 3.78], "d_band_centre_of_the_clean_site_from_the_fermi_level_eV": {"Ta": 0.56}, "moments_muB": {"free_adsorbate": 1.0, "clean_slab": 0.0, "slab_with_the_adsorbate": 0.0, "of_which_on_the_adsorbate_by_hirshfeld": 0.0}, "vibrations": {"about": "Harmonic and unscaled. The slab is fixed but for atoms bonded to the adsorbate (unless 6.5 or more times as heavy as their partner), so some modes are partly the slab's. The zero-point change is with all of it fixed. The adsorbed list has only modes with over 12% of their kinetic energy on the adsorbate. Modes against the surface are rough, and those under 100 cm⁻¹ aren't listed.", "adsorbed_per_cm": [307], "change_of_zero_point_energy_on_adsorption_eV": 0.03}, "other_relaxed_structures": [{"binding": "It is bonded to 2 Ta of the surface.", "closest_bonds": ["adsorbate Cl to surface Ta (which had 5 N among its neighbours), 2.65 Å", "adsorbate Cl to surface Ta (which had 5 N among its neighbours), 2.66 Å"], "energy_from_the_same_zero_eV": -4.33}], "structure": {"about": "In Å, from the slab's nearest atom, with z along the outward normal.", "cell_ang": [[12.409, 0.0, 0.0], [0.0, 12.409, 0.0], [0.0, 0.0, 22.0]], "adsorbate": ["Cl 0.23 -0.01 2.39"], "nearest_atoms_of_the_slab": ["Ta 0.00 0.00 0.00", "N -1.59 1.48 0.26", "N 1.67 1.47 -0.09", "N -1.44 -1.68 0.11", "N 1.66 -1.67 -0.08", "Ta -0.01 2.89 -0.17", "Ta 3.31 -0.22 -0.16", "Ta -2.93 -0.12 -0.19", "Ta -0.04 -3.33 -0.16", "N 0.08 -0.27 -2.26"]}}, "as_the_other_functionals_relaxed_it": {"rev-vdW-DF2": {"lattice_longer_by_percent": 0.4, "bond_from_its_Cl_to_Ta_ang": 2.4}, "vdW-DF2": {"lattice_longer_by_percent": 2.9, "bond_from_its_Cl_to_Ta_ang": 2.43, "note": "Relaxed again without the adsorbate, its slab ended 0.05 eV below its first form in this functional, and its energies count from that lower one."}, "RPBE": {"lattice_longer_by_percent": 1.2, "bond_from_its_Cl_to_Ta_ang": 2.43}}, "orbital_levels_from_the_vacuum_eV": {"about": "An empty level within 1.2 eV of the vacuum is left out.", "r²SCAN+rVV10": {"free_adsorbate": {"highest_filled": -8.41, "lowest_empty": -7.13}}}, "runs_below": "They are those on the slab with its adsorbate, and any that ran out of memory. The references' had like inputs, and are left out with their warnings. The first steps were stopped after six on purpose, which the DFT code can call a failure.", "run_times": ["run in the DFT code that needed more memory, 12 runs: 116 to 418 s each on 8 vCPUs (AMD EPYC).", "relaxations with a learned potential, and not DFT, 2 runs (97 atoms): 1 to 5 s each on one shared H100.", "anneals by molecular dynamics, and relaxations with a learned potential, and not DFT (97 atoms): 15 s on one shared H100.", "search for poses with the learned potential PET-MAD-S 1.6.0 and D3 (97 atoms): 439 s on 16 vCPUs (AMD EPYC).", "r²SCAN+rVV10 first steps from several poses in the DFT code (97 atoms): 507 s on 16 vCPUs (AMD EPYC).", "r²SCAN+rVV10 relaxation, 2 runs (97 atoms): 253 to 282 s each on 16 vCPUs (AMD EPYC).", "r²SCAN+rVV10 forces at displaced structures, for vibrations, in the DFT code (97 atoms): 1,202 s on 16 vCPUs (AMD EPYC).", "run in the DFT code that needed more memory: 2,146 s on 16 vCPUs (AMD EPYC).", "r²SCAN+rVV10 single point (97 atoms): 4,028 s on 32 vCPUs (AMD EPYC).", "r²SCAN+rVV10 single point (97 atoms): 247 s on 16 vCPUs (AMD EPYC).", "rev-vdW-DF2 relaxation (97 atoms): 233 s on 16 vCPUs (AMD EPYC).", "rev-vdW-DF2 single point (97 atoms): 73 s on 16 vCPUs (AMD EPYC).", "vdW-DF2 relaxation (97 atoms): 500 s on 16 vCPUs (AMD EPYC).", "vdW-DF2 single point (97 atoms): 103 s on 16 vCPUs (AMD EPYC).", "RPBE relaxation (97 atoms): 523 s on 8 vCPUs (AMD EPYC).", "RPBE single point (97 atoms): 76 s on 16 vCPUs (AMD EPYC)."]}